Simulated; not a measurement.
{"formula": "Au3ZnAl", "space_group": "Cmcm", "property": "Bader charges", "method": {"name": "r²SCAN, with Bader's analysis of the density", "program": "our DFT code", "known_error": "In our tests on over 100 crystals, our DFT code's and VASP's mean charges of an element differed by 0.01 e in the median, and by about 0.3 e at most, in perchlorates, where our DFT code's match a calculation with all the electrons."}, "notes": ["Sites are numbered by element in the order of the structure's list, and are given only where an element's atoms differ by 0.05 e or more.", "A Bader charge is not an oxidation state: in a salt it's usually smaller, and in an alloy it also counts how the atoms share the space.", "Our own script averages the atoms' charges, and gives any maximum of the density on a bond between two like atoms of a non-metal or metalloid to those atoms.", "Electrons between the atoms, as in an electride, count as an atom's unless the density has a maximum there.", "The values leave out spin–orbit coupling."], "caution": "The crystal's structure or ground state is in some doubt; see the notes after the results.", "values": {"mean_charges_e": {"Au": -0.86, "Zn": 0.65, "Al": 1.93}, "charges_of_unlike_sites_e": {"Au1": -0.72, "Au2": -1.15, "Au3": -0.71}, "mean_basin_volumes_Å3": {"Au": 21.0, "Zn": 10.9, "Al": 6.6}}, "structure": {"cell": {"a": 4.43, "b": 16.429, "c": 4.433}, "sites": [["Au", "4c", 0, 0.06, 0.25], ["Au", "4c", 0, 0.2499, 0.25], ["Au", "4c", 0, 0.4396, 0.25], ["Zn", "4c", 0, 0.6515, 0.25], ["Al", "4c", 0, 0.8493, 0.25]], "relaxed_in": "r²SCAN", "starting_structure": "a calculated one from the Alexandria database"}, "ground_state": {"method": "r²SCAN", "program": "our DFT code", "energy_above_hull_meV_per_atom": 42, "magnetic_order": "none"}, "notes_on_the_results": {"notes": ["The remaining notes are on the crystal's structure and ground state.", "The crystal's relaxation began in space group C2/c with 10 atoms in the primitive cell, and ended within 0.03 Å of the higher symmetry of space group Cmcm.", "Started from a learned potential's guess instead, DFT relaxes the crystal into another form, with space group Cmcm and 16.26 Å³ per atom, which is 7 meV per atom lower, and which the energy above the hull doesn't count."]}, "run_times": {"this_property": ["Our DFT code, r²SCAN single point with Bader charges (10 atoms, 540 k-points): 72 s on 4 vCPUs (Intel Xeon)."]}}